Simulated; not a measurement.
{"formula": "Cd(C2H6OS)2(SCN)2", "space_group": "P-1", "property": "Bader charges", "method": {"name": "r²SCAN+rVV10, with Bader's analysis of the density", "program": "our DFT code", "known_error": "In our tests on over 100 crystals, our DFT code's and VASP's mean charges of an element differed by 0.01 e in the median, and by about 0.3 e at most, in perchlorates, where our DFT code's match a calculation with all the electrons."}, "notes": ["Sites are numbered by element in the order of the structure's list, and are given only where an element's atoms differ by 0.05 e or more.", "A Bader charge is not an oxidation state: in a salt it's usually smaller, and in an alloy it also counts how the atoms share the space.", "Our own script averages the atoms' charges, and gives any maximum of the density on a bond between two like atoms of a non-metal or metalloid to those atoms.", "The remaining notes are on the crystal's structure and ground state.", "The gap in r²SCAN+rVV10 is typically 20 to 30% too narrow, by our tests."], "values": {"mean_charges_e": {"N": -1.4, "H": 0.09, "Cd": 1.32, "C": 0.04, "O": -1.33, "S": 0.71}, "charges_of_unlike_sites_e": {"C1": -0.2, "C2": -0.21, "C3": 0.55, "S1": 1.26, "S2": 0.16}, "mean_basin_volumes_Å3": {"N": 19.3, "H": 5.9, "Cd": 15.1, "C": 10.8, "O": 16.4, "S": 23.4}}, "structure": {"cell": {"a": 5.837, "b": 7.786, "c": 8.081, "alpha": 112.37, "beta": 103.79, "gamma": 95.83}, "sites": [["N", "2i", 0.2532, 0.8104, 0.897], ["H", "2i", 0.0358, 0.7978, 0.5293], ["H", "2i", 0.1573, 0.435, 0.5891], ["H", "2i", 0.1198, 0.6043, 0.3608], ["H", "2i", 0.3203, 0.0752, 0.5406], ["H", "2i", 0.5257, 0.3003, 0.6869], ["H", "2i", 0.51, 0.1205, 0.772], ["Cd", "1a", 0, 0, 0], ["C", "2i", 0.0281, 0.332, 0.6006], ["C", "2i", 0.4078, 0.1806, 0.6843], ["C", "2i", 0.4116, 0.7742, 0.8327], ["O", "2i", -0.0069, 0.8984, 0.2345], ["S", "2i", 0.181, 0.2736, 0.7857], ["S", "2i", 0.3739, 0.284, 0.2615]], "relaxed_in": "r²SCAN+rVV10", "starting_structure": "a measured one from the Crystallography Open Database"}, "ground_state": {"method": "r²SCAN+rVV10", "program": "our DFT code", "energy_above_hull_meV_per_atom": 238, "magnetic_order": "none"}, "notes_on_the_results": {"notes": ["The remaining notes are on the crystal's structure and ground state.", "Its volume ends 6% smaller than in the measured structure from which it began. The calculation leaves out thermal and zero-point expansion."]}, "run_times": {"this_property": ["Our DFT code, r²SCAN+rVV10 single point with Bader charges (27 atoms, 140 k-points): 16 s on 16 vCPUs (AMD EPYC)."]}}